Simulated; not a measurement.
{"formula": "KLuMnS3", "space_group": "Cmcm", "property": "relaxed structure and formation energy", "method": {"name": "r²SCAN", "program": "dft", "known_error": "On compounds other than oxides and halides in our tests, it missed measured formation enthalpies by 0.06 eV per atom and volumes by 1.6% on average. Its competing phases and elements may have used any of our builds. Put on one zero, their energies agreed within 0.13 meV per atom in nine of ten, but about one magnetic run in fifty ended in another state."}, "notes": ["A learned potential took the relaxation's first steps, and DFT finished it. No distortion of lower symmetry was looked for, except any that an order of spins or orbitals brings, so the crystal may be unstable against one.", "The hull is built from a list of measured and predicted phases of these elements, in the same method. Most of those were relaxed by a learned potential and then loosely by DFT, which in a few left the potential's cell as it was.", "In our tests the cohesive energies of 22 transition metals missed by 0.4 eV per atom on average, and a compound carries its elements' errors in proportion.", "A label such as S1 counts that element's sites, in the structure's order.", "Our list of phases has no other structure of this formula, so none was compared.", "Its gap is called direct or indirect in the zone of the magnetic cell, which is twice as large as the crystal's primitive cell and folds its bands.", "r²SCAN can choose the wrong magnetic order, or give one to a crystal that really has none."], "caution": "Some of these results are doubtful; see the notes after them.", "structure": {"cell": {"a": 3.945, "b": 14.168, "c": 10.439}, "sites": [["K", "4c", 0, 0.2586, 0.25], ["Lu", "4a", 0, 0, 0], ["Mn", "4c", 0, 0.5375, 0.25], ["S", "4c", 0, 0.9405, 0.25], ["S", "8f", 0, 0.3775, 0.5581]], "relaxed_in": "r²SCAN", "before_relaxation": {"source": "a calculated one from the Open Quantum Materials Database", "space_group": "Cmcm", "cell": {"a": 3.96, "b": 14.205, "c": 10.417}, "sites": [["K", "4c", 0, 0.2571, 0.25], ["Lu", "4a", 0, 0, 0], ["Mn", "4c", 0, 0.5376, 0.25], ["S", "4c", 0, 0.9389, 0.25], ["S", "8f", 0, 0.3776, 0.5585]]}}, "values": {"formation_energy_eV_per_atom": -1.766, "energy_above_hull_meV_per_atom": 32, "cohesive_energy_eV_per_atom": 4.64, "band_gap_eV": 2.15, "gap_is_direct": false, "least_direct_gap_eV": 2.2, "density_g_per_cm3": 4.16, "volume_Å3_per_atom": 24.31, "magnetic_order": "antiferromagnetic", "kind_of_order_is_decided_in_this_method": true, "net_moment_μB_per_formula_unit": 0.0, "dimensions_of_bonding": 3, "is_polar": false, "nearest_neighbours_Å": {"Mn–S": 2.34, "Lu–S": 2.7, "K–S": 3.25}, "neighbours": {"K": "8 S (2 at 3.25, 4 at 3.41 and 2 at 3.63 Å)", "Lu": "6 S (4 at 2.70 and 2 at 2.74 Å) and 4 Mn at 3.31 Å [LuS₆ octahedron, angles 86 to 94°]", "Mn": "4 S (2 at 2.34 and 2 at 2.40 Å) and 4 Lu at 3.31 Å [MnS₄ tetrahedron, angles 107 to 118°]", "S1": "2 Mn at 2.40 Å (110° apart), 2 Lu at 2.74 Å and 2 K at 3.25 Å", "S2": "1 Mn at 2.34 Å, 2 Lu at 2.70 Å and 3 K (2 at 3.41 and 1 at 3.63 Å)"}, "shortest_distances_of_other_pairs_Å": {"K–Mn": 3.7, "K–K": 3.94, "Lu–Lu": 3.94, "Mn–Mn": 3.94}, "lowest_mixture_of_other_formulas": [{"formula": "KLuS2", "space_group": "R-3m", "share_of_atoms": 0.667, "formation_energy_eV_per_atom": -2.138, "structure_is_from": "the Materials Project"}, {"formula": "MnS", "space_group": "F-43m", "share_of_atoms": 0.333, "formation_energy_eV_per_atom": -1.12, "structure_is_from": "the Materials Project"}], "energy_above_that_mixture_meV_per_atom": 32}, "notes_on_the_results": {"notes": ["Through its 6 S, Lu shares edges with 2 Lu and 4 Mn, and corners with 2 Lu (Lu–S–Lu 144°). Through its 4 S, Mn shares edges with 4 Lu, and corners with 2 Mn (Mn–S–Mn 110°). That count leaves out K.", "The formation energy is relative to bcc K, hcp Lu (ferromagnetic in r²SCAN, unlike the real metal; the moments lower that metal by about 25 meV per Lu atom), antiferromagnetic δ-Mn (lower in r²SCAN than its usual form) and orthorhombic S₈.", "The MnS in the mixture lies 45 meV per atom below its usual form, which is in space group Fm-3m (COD 9008675).", "Without a U, the gap in r²SCAN of a compound with moments on an open d shell can be several times too narrow."]}, "run_times": {"relaxation_and_ground_state": ["The learned potential PET-OMat, first guess at the structure, which DFT may not use (12 atoms): 14 s on 4 vCPUs (AMD EPYC).", "r²SCAN single point, 12 runs (spin-polarised): from 20 s (12 atoms, 30 k-points, light settings) to 35 s (24 atoms, 12 k-points, light settings) on 4 vCPUs (Intel Xeon), summing to 5.6 min.", "r²SCAN single point, 3 runs (spin-polarised): from 6 s (24 atoms, 24 k-points, light settings) to 30 s (24 atoms, 72 k-points) on 16 vCPUs, summing to 59 s.", "r²SCAN relaxation, 2 runs (spin-polarised, 5 steps): 11 s (12 atoms, 48 k-points) and 23 s (24 atoms, 20 k-points) on 16 vCPUs (Intel Xeon).", "r²SCAN single point with band energies, 2 runs (24 atoms, 72 k-points, spin-polarised): 56 s (bands at 42 k-points) and 90 s (bands at 70 k-points) on 16 vCPUs (Intel Xeon).", "Together these used 87 vCPU-minutes."]}}